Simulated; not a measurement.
{"formula": "Y2Al2Sn", "space_group": "Cmmm", "property": "relaxed structure and formation energy", "method": {"name": "r²SCAN", "program": "dft", "known_error": "On alloys and other crystals with few anions or none in our tests, it missed measured formation enthalpies by 0.05 eV per atom and volumes by 1.5% on average. Its competing phases and elements may have used any of our builds. Put on one zero, their energies agreed within 0.13 meV per atom in nine of ten, but about one magnetic run in fifty ended in another state."}, "notes": ["A learned potential took the relaxation's first steps, and DFT finished it. No distortion of lower symmetry was looked for, except any that an order of spins or orbitals brings, so the crystal may be unstable against one.", "The values with spin–orbit coupling rest on a further run, with no atom moved. All the others leave it out.", "The hull is built from a list of measured and predicted phases of these elements, in the same method. Most of those were relaxed by a learned potential and then loosely by DFT, which in a few left the potential's cell as it was.", "In our tests the cohesive energies of 22 transition metals missed by 0.4 eV per atom on average, and a compound carries its elements' errors in proportion.", "The states at the Fermi level are averaged over about 0.1 eV.", "The formation energy is relative to hcp Y (ferromagnetic in r²SCAN, unlike the real metal; the moments lower that metal by about 40 meV per Y atom), fcc Al and grey Sn.", "Our list of phases has no other structure of this formula, so none was compared.", "r²SCAN puts grey tin, the reference for Sn, about 0.1 eV per atom too far below white tin, the metal (against the real difference in Mehl et al., arXiv:2010.07168). So a metal's formation energy can be about 0.1 eV too high for each Sn atom, as our fit to measured intermetallics also finds, with a wide scatter. That changes its energy above the hull only where elemental Sn is a competing phase."], "values": {"formation_energy_eV_per_atom": -0.598, "energy_above_hull_meV_per_atom": 92, "cohesive_energy_eV_per_atom": 4.34, "band_gap_eV": 0.0, "states_at_fermi_level_per_eV_per_atom": 0.34, "unenhanced_sommerfeld_coefficient_mJ_per_K2_per_mol_of_atoms": 0.79, "density_g_per_cm3": 5.06, "volume_Å3_per_atom": 23.01, "magnetic_order": "none", "formation_energy_with_spin_orbit_eV_per_atom": -0.598, "band_gap_with_spin_orbit_eV": 0.0, "states_at_fermi_level_with_spin_orbit_per_eV_per_atom": 0.34, "dimensions_of_bonding": 3, "is_polar": false, "nearest_neighbours_Å": {"Al–Al": 2.62, "Al–Sn": 2.97, "Y–Al": 3.09}, "neighbours": {"Y": "6 Al (2 at 3.09 and 4 at 3.10 Å), 4 Sn at 3.36 Å and 3 Y (2 at 3.51 and 1 at 3.53 Å)", "Al": "2 Al at 2.62 Å (119° apart), 1 Sn at 2.97 Å and 6 Y (2 at 3.09 and 4 at 3.10 Å)", "Sn": "2 Al at 2.97 Å (180° apart), 8 Y at 3.36 Å and 2 Sn at 3.51 Å [cuboctahedron]"}, "lowest_mixture_of_other_formulas": [{"formula": "YAl2", "space_group": "Fd-3m", "share_of_atoms": 0.6, "formation_energy_eV_per_atom": -0.581, "structure_is_from": "the Materials Project"}, {"formula": "YSn", "space_group": "Cmcm", "share_of_atoms": 0.4, "formation_energy_eV_per_atom": -0.853, "structure_is_by_analogy": true}], "energy_above_that_mixture_meV_per_atom": 92}, "structure": {"cell": {"a": 4.502, "b": 14.554, "c": 3.512}, "sites": [["Y", "4i", 0, 0.1213, 0], ["Al", "4j", 0, 0.2959, 0.5], ["Sn", "2c", 0.5, 0, 0.5]], "relaxed_in": "r²SCAN", "before_relaxation": {"source": "a calculated one from the Alexandria database", "space_group": "Cmmm", "cell": {"a": 4.527, "b": 14.763, "c": 3.479}, "sites": [["Y", "4i", 0, 0.1214, 0], ["Al", "4j", 0, 0.2956, 0.5], ["Sn", "2c", 0.5, 0, 0.5]]}}, "notes_on_the_results": {"notes": ["No lower state came from starting with parallel spins."]}, "run_times": {"relaxation_and_ground_state": ["The learned potential PET-MAD, first guess at the structure, which DFT may not use (5 atoms): 8 s on 4 vCPUs (AMD EPYC).", "r²SCAN single point, 5 runs (5 atoms): from 4 s (270 k-points, light settings) to 8 s (270 k-points, spin-polarised, light settings) on 4 vCPUs (Intel Xeon), summing to 33 s.", "r²SCAN relaxation (5 atoms, 320 k-points, 5 steps): 9 s on 4 vCPUs (Intel Xeon).", "r²SCAN relaxation (5 atoms, 768 k-points, 5 steps): 10 s on 16 vCPUs (AMD EPYC).", "r²SCAN single point with band energies (5 atoms, 384 k-points, bands at 334 k-points): 10 s on 4 vCPUs (Intel Xeon).", "r²SCAN single point with density of states (5 atoms, 160 k-points, 1,280-point k-mesh for the density of states): 10 s on 4 vCPUs (Intel Xeon).", "r²SCAN+SOC single point with density of states (5 atoms, 160 k-points, 1,280-point k-mesh for the density of states): 10 s on 16 vCPUs (AMD EPYC).", "Together these used 10 vCPU-minutes."]}}